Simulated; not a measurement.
{"formula": "Mg3Pt4Cu", "space_group": "P4/mmm", "property": "Bader charges", "method": {"name": "r²SCAN, with Bader's analysis of the density", "program": "our DFT code", "known_error": "In our tests on over 100 crystals, our DFT code's and VASP's mean charges of an element differed by 0.01 e in the median, and by about 0.3 e at most, in perchlorates, where our DFT code's match a calculation with all the electrons."}, "notes": ["A Bader charge is not an oxidation state: in a salt it's usually smaller, and in an alloy it also counts how the atoms share the space.", "Our own script averages the atoms' charges, and gives any maximum of the density on a bond between two like atoms of a non-metal or metalloid to those atoms.", "Electrons between the atoms, as in an electride, count as an atom's unless the density has a maximum there.", "The values leave out spin–orbit coupling."], "values": {"mean_charges_e": {"Mg": 1.62, "Pt": -1.28, "Cu": 0.24}, "mean_basin_volumes_Å3": {"Mg": 5.0, "Pt": 23.1, "Cu": 11.5}}, "structure": {"cell": {"a": 4.088, "c": 7.125}, "sites": [["Mg", "1a", 0, 0, 0], ["Mg", "1b", 0, 0, 0.5], ["Mg", "1c", 0.5, 0.5, 0], ["Pt", "4i", 0, 0.5, 0.2547], ["Cu", "1d", 0.5, 0.5, 0.5]], "relaxed_in": "r²SCAN", "starting_structure": "a calculated one from the Alexandria database"}, "ground_state": {"method": "r²SCAN", "program": "our DFT code", "energy_above_hull_meV_per_atom": 10, "magnetic_order": "none"}, "notes_on_the_results": {"notes": ["The remaining notes are on the crystal's structure and ground state.", "The crystal's relaxation began in space group Pmma with 16 atoms in the primitive cell, and ended within 0.03 Å of the higher symmetry of space group P4/mmm."]}, "run_times": {"this_property": ["Our DFT code, r²SCAN single point with Bader charges (8 atoms, 720 k-points): 27 s on 4 vCPUs (Intel Xeon)."]}}